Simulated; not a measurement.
{"property": "adsorption energy", "adsorbate": "BuOH", "adsorbate_name": "butanol", "adsorbate_formula": "C4H10O", "surface": "bare Mo(110)", "series": ["Adsorption of water and the alcohols, ROH, on bare Mo(110), changing the group R", "Adsorption of butyl compounds, BuX, on bare Mo(110), changing the head group X", "Adsorption of BuOH on the close-packed faces of bare metals, changing the metal", "Adsorption of BuOH on the metals, nitrides and oxides that meet in selective deposition, changing the surface"], "definition": "The energy of the slab with one adsorbate, less those of the relaxed clean slab and the free adsorbate, so that a negative one means binding. It has no zero-point, thermal or spin–orbit term.", "method": "Plane-wave PAW DFT, with a dipole correction and Gaussian smearing of 0.2 eV, extrapolated to none. r²SCAN+rVV10 relaxed the slabs at a cutoff of 570 eV with a Γ-centred 3×3 mesh. rev-vdW-DF2 and vdW-DF2 each relaxed the lowest structure and its references again, with no search of its own (so a looser form may be lower in it) and with the slab scaled to its own lattice, at 510 eV (570 for vdW-DF2). The free adsorbate is in a box, at Γ with 0.01 eV of smearing, relaxed from a conformer that the learned potential OrbMol chose. The DFT code's cutoffs are the middle of a smooth edge, and its single points have its search for lower electronic states. The slab's runs have no spin.", "slab": "The slab was cut from the bulk crystal, with 4 atomic layers. The lowest 2 are held at the bulk's places. Its cell has 64 Mo, and one adsorbate on one side, which is 0.89 per nm².", "search": "The learned potential PET-MAD with D3 and another learned potential proposed poses from 240 starts and 48 further moves. DFT took a few steps in 10 trials, and went on to relax 5. The search was for the whole molecule, and didn't look for its reactions, whose products may lie much lower. Starts were put in contact, so a barrier may lie between the gas and a structure here.", "known_errors": "Against 16 measured energies of NH₃ and small organic molecules on Cu, Ag, Au and Pt, r²SCAN+rVV10 failed our check. It missed them by 0.22 eV on average (31% of their mean), always binding too strongly, and changes between like cases by 0.22 eV (42%). The other methods' errors in the energies were 11% in rev-vdW-DF2, 34% in vdW-DF2 and 55% in RPBE (4 cases). Against the RPA on its own structures, on Cu, Ru, Mo and TiN, r²SCAN+rVV10 bound molecules more strongly by 0.42 eV on average (44%, in 38 cases), and atoms and radicals by 0.45 eV (12%, in 17). rev-vdW-DF2 did so by 21% and 13%. In 70 random cases, two searches that were at least as thorough as this one differed by over 0.05 eV in five (by up to 1.2 eV, or about 50%), and in a sixth only one of them found a minimum with the molecule whole. So a lower structure is missed in a few per cent or more. In 25 cases, 1.3 to 2 times the area moved the energy by 0.02 eV on average (1%), and 0.19 at most. On ten metallic faces two more held layers moved CO's and O's energies by 0.06 eV on average (2%), and by 0.13 at most.", "adsorption_energy_eV": {"r²SCAN+rVV10": -1.28, "rev-vdW-DF2": -1.1, "vdW-DF2": -0.86}, "agreement": "The 3 functionals agree on the sign. They span 0.42 eV, or 33% of r²SCAN+rVV10's value.", "log10_of_the_desorption_rate_per_s": {"about": "Only an estimate, which takes the binding energy for the barrier. Its prefactor of 1e16 per second is assumed, and could be off by two or three powers of ten. Each 0.1 eV of error in the energy is about another, and r²SCAN+rVV10 mostly binds too strongly, so the true rate is probably higher, and may lie outside the range. A reaction may come first.", "150 °C": {"r²SCAN+rVV10": 1, "range_over_the_functionals": [1, 6]}, "300 °C": {"r²SCAN+rVV10": 5, "range_over_the_functionals": [5, 8]}}, "in_r²SCAN+rVV10": {"geometry": {"about": "A bond here is a distance within 0.4 Å of the sum of two covalent radii, or 0.3 Å with H.", "binding": "Its O is bonded to 1 Mo of the surface.", "bonds_to_the_surface": {"adsorbate O (which had bonds to 1 C and 1 H) to surface Mo": {"ang": [2.23], "bond_index_ICOBI": [0.27]}}, "height_of_its_lowest_O_over_the_outermost_Mo_ang": 2.33, "its_most_changed_bonds_free_and_adsorbed_ang": {"C–O": [[1.427, 1.453]], "C–H": [[1.095, 1.107], [1.092, 1.102], [1.098, 1.091], [1.092, 1.098]]}, "angles_free_and_adsorbed_deg": {"at its bonded O": [[108.3], [110.8]]}, "largest_move_in_the_slab_but_for_H_ang": {"Mo": 0.11}, "shortest_distance_to_its_periodic_images_ang": 5.44}, "parts_of_the_energy_eV": {"straining_the_slab": 0.07, "straining_the_adsorbate": 0.05, "between_its_periodic_images_without_the_slab": 0.0, "joining_the_two_in_those_shapes": -1.4}, "rVV10's_term_within_the_whole_eV": -0.45, "bader_charges_e": {"net_on_the_adsorbate's_atoms": -0.07, "at_its_closest_bonds_before_and_after": {"adsorbate O (which had bonds to 1 C and 1 H)": [-1.12, -1.18], "surface Mo": [-0.07, 0.19]}}, "dipole_of_the_free_adsorbate_debye": 1.44, "work_function_clean_and_covered_eV": [4.74, 3.7], "d_band_centre_of_the_clean_site_from_the_fermi_level_eV": {"Mo": -0.22}, "other_relaxed_structures": [{"binding": "Its O is bonded to 2 Mo of the surface.", "closest_bonds": ["adsorbate O (which had bonds to 1 C and 1 H) to surface Mo, 2.36 Å", "adsorbate O (which had bonds to 1 C and 1 H) to surface Mo, 2.40 Å"], "energy_from_the_same_zero_eV": -1.24}, {"binding": "Its O is bonded to 1 Mo of the surface.", "closest_bonds": ["adsorbate O (which had bonds to 1 C and 1 H) to surface Mo, 2.28 Å"], "energy_from_the_same_zero_eV": -1.23}, {"binding": "1 of its H is bonded to 1 Mo of the surface.", "closest_bonds": ["adsorbate H (which had bonds to 1 C) to surface Mo, 2.12 Å"], "energy_from_the_same_zero_eV": -0.69}], "structure": {"about": "In Å, from the slab's nearest atom, with z along the outward normal.", "cell_ang": [[10.891, 0.0, 0.0], [-3.63, 10.268, 0.0], [0.0, 0.0, 28.0]], "adsorbate": ["C -3.29 2.49 3.66", "C -1.94 1.79 3.59", "C -2.09 0.29 3.33", "C -0.78 -0.46 3.25", "O 0.10 0.07 2.23", "H -3.90 2.10 4.48", "H -3.18 3.57 3.79", "H -3.86 2.33 2.74", "H -1.37 1.95 4.51", "H -1.36 2.24 2.77", "H -2.69 -0.17 4.12", "H -2.66 0.13 2.40", "H -0.24 -0.42 4.20", "H -0.93 -1.50 2.97", "H 0.43 0.95 2.48"], "nearest_atoms_of_the_slab": ["Mo 0.00 0.00 0.00", "Mo -2.74 0.00 -0.12", "Mo -3.64 2.58 -0.11", "Mo -0.91 2.60 -0.13", "Mo 1.82 2.60 -0.11", "Mo -1.83 -2.58 -0.12", "Mo 2.73 0.02 -0.12", "Mo 0.90 -2.57 -0.12", "Mo -5.46 0.01 -0.11", "Mo -6.36 2.58 -0.10"]}}, "as_the_other_functionals_relaxed_it": {"rev-vdW-DF2": {"lattice_longer_by_percent": 0.1, "bond_from_its_O_to_Mo_ang": 2.24}, "vdW-DF2": {"lattice_longer_by_percent": 2.7, "bond_from_its_O_to_Mo_ang": 2.34}}, "orbital_levels_from_the_vacuum_eV": {"about": "An empty level within 1.2 eV of the vacuum is left out.", "r²SCAN+rVV10": {"free_adsorbate": {"highest_filled": -6.48}}}, "runs_below": "They are those on the slab with its adsorbate, and any that ran out of memory. The references' had like inputs, and are left out with their warnings. The first steps were stopped after six on purpose, which the DFT code can call a failure.", "run_times": ["relaxations with a learned potential, and not DFT (79 atoms): 22 s on one shared H100.", "search for poses with the learned potential PET-MAD-S 1.6.0 and D3 (79 atoms): 752 s on 16 vCPUs (AMD EPYC).", "r²SCAN+rVV10 first steps from several poses in the DFT code, 3 runs (79 atoms): 844 to 1,774 s each on 8 vCPUs (AMD EPYC).", "r²SCAN+rVV10 relaxation, 5 runs (79 atoms): 167 to 1,282 s each on 8 vCPUs (AMD EPYC).", "run in the DFT code that needed more memory, 2 runs: 310 to 427 s each on 8 vCPUs (AMD EPYC).", "r²SCAN+rVV10 single point (79 atoms): 296 s on 16 vCPUs (AMD EPYC).", "r²SCAN+rVV10 single point, 4 runs (79 atoms): 313 to 324 s each on 8 vCPUs (AMD EPYC).", "rev-vdW-DF2 relaxation (79 atoms): 1,096 s on 8 vCPUs (AMD EPYC).", "rev-vdW-DF2 single point (79 atoms): 127 s on 8 vCPUs (AMD EPYC).", "vdW-DF2 relaxation (79 atoms): 841 s on 8 vCPUs (AMD EPYC).", "vdW-DF2 single point (79 atoms): 85 s on 16 vCPUs (AMD EPYC)."]}